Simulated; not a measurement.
{"material": "amorphous Si₅₄Sr₄₀Al₆ oxide", "family": "silicate glasses and oxynitrides", "design": {"base": "Si", "second": "Sr", "second_percent": 40, "third": "Al", "third_percent": 6, "fourth": null, "fourth_percent": 0, "nitrogen": 0}, "nominal_atomic_percent": {"Al": 2.33, "O": 61.09, "Si": 21.01, "Sr": 15.56}, "method": "One cell of this glass, which learned potentials quenched from the melt and DFT then relaxed. One cell's values scatter about the glass's. Springs kept the hot anions from pairing. So fast a quench leaves more disorder than a real glass has, and the composition may really crystallise or unmix. VASP then calculated the cells in r²SCAN+rVV10 at one k-point, without spin. A cell counts as relaxed if no force is over 0.15 eV/Å. A learned potential proposes how the ions follow a strain or a field, and directions in which it slides are pinned. That can leave one cell's modulus a fifth too high. The moduli are Voigt's averages, an upper bound. Neighbours are counted within 1.32 times the cation's usual distance to its three nearest anions, and their means are over the cations. The mean bond length averages each kind of bond's median. The formation energy is from the elements' crystals and molecules, whose runs had their own cutoff and k-meshes, with no correction. The electrons' responses are plain r²SCAN's. The spectrum is of independent electrons on a finer mesh, with the empty bands raised by HSE06's shift. Tauc's line is fitted where α is 30,000 to 200,000 per cm, and no gap is given where it ends well below the cells' lowest transitions. The index is at 633 nm, from ε∞ in a finite field, with that spectrum's dispersion.", "check_against_measurements": {"summary": "Against measurements on dense films and bulk glasses of oxides and oxynitrides, this method's mean error, and its root-mean-square error in a change, were: density 1% low and 5% (45 cases); Young's modulus 18% low and 21% (29 cases); index 1% high and 3% (34 cases); dielectric constant κ 3% low and 37% (76 cases); Tauc gap 13% low and 23% (31 cases, and 1 with no value). Over amorphous materials of all sorts, they were 1% high and 2% for 50 bond lengths, and 1% high and 13% for 53 coordination numbers. No formation energy or thermal conductivity was compared.", "properties": {"density": {"bar": "met", "least_change_taken_as_resolved": "12%"}, "Young's modulus": {"bar": "missed, with an error in a change of 21% (23% among films), against a bar of 11% and 64% for predicting no change", "least_change_taken_as_resolved": "26%"}, "refractive index": {"bar": "missed, with an error in a change of 4.1% among films, against a bar of 3.5% and 19% for predicting no change", "least_change_taken_as_resolved": "7%"}, "dielectric constant κ": {"bar": "missed, with an error in a change of 37% (45% among films), against a bar of 15% and 90% for predicting no change", "least_change_taken_as_resolved": "57%"}, "Tauc gap": {"bar": "missed, with an error in a change of 23%, against a bar of 9% and 39% for predicting no change", "least_change_taken_as_resolved": "26%"}, "mean bond length": {"bar": "missed, with an error in a change of 2.7% among films, against a bar of 2% and 22% for predicting no change", "least_change_taken_as_resolved": "4%"}, "mean coordination number": {"bar": "missed, with an error in a change of 13% (15% among films), against a bar of 10% and 69% for predicting no change", "least_change_taken_as_resolved": "17%"}}}, "atoms_in_the_cell": {"Al": 2, "O": 60, "Si": 21, "Sr": 15}, "density_g_per_cm3": 3.504, "youngs_modulus_gpa": 71.73, "mean_coordination": 5.184, "mean_bond_length_angstrom": 2.142, "formation_energy_ev_per_atom": -3.187, "static_dielectric_constant": 8.684, "refractive_index": 1.634, "tauc_gap_ev": 6.113, "bulk_modulus_gpa": 54.118, "shear_modulus_gpa": 28.04, "electronic_dielectric_constant": 2.63, "hse06_gap_between_levels_at_gamma_ev": 5.676, "failures": [], "structure_from_the_learned_potential": {"cubic_cell_side_angstrom": 11.199, "positions_angstrom": {"Al": [[0.25, 0.678, 7.353], [0.587, 6.356, 10.762]], "O": [[8.678, 1.201, 4.91], [1.327, 2.067, 7.068], [1.27, 6.682, 9.192], [0.517, 9.644, 1.898], [4.672, 1.187, 0.049], [5.025, 0.333, 8.632], [7.448, 0.55, 9.516], [6.882, 0.558, 2.266], [10.934, 2.406, 4.094], [3.479, 4.663, 1.382], [1.531, 7.505, 6.858], [5.323, 7.599, 0.519], [2.285, 6.32, 4.422], [0.533, 10.566, 6.204], [1.108, 0.067, 3.824], [6.003, 2.667, 8.583], [2.305, 2.255, 4.651], [9.525, 0.926, 2.442], [5.63, 8.758, 2.882], [7.72, 5.592, 10.047], [0.619, 8.504, 4.64], [11.159, 6.074, 5.599], [5.493, 4.822, 7.313], [3.793, 3.898, 9.19], [4.786, 9.481, 6.759], [5.373, 6.105, 2.692], [8.548, 9.859, 3.305], [3.911, 2.948, 6.641], [1.448, 2.079, 2.078], [10.114, 4.662, 9.309], [1.195, 7.206, 0.99], [7.594, 7.28, 1.733], [1.015, 9.389, 10.655], [4.897, 9.852, 10.628], [9.028, 4.7, 5.662], [6.138, 7.898, 8.518], [10.034, 6.677, 10.978], [6.051, 4.177, 0.973], [8.879, 7.305, 5.155], [0.607, 4.654, 0.104], [0.34, 10.997, 8.846], [9.859, 1.416, 7.19], [0.384, 2.424, 9.997], [7.106, 1.101, 6.894], [8.679, 10.453, 0.692], [5.825, 7.289, 5.96], [3.236, 0.456, 6.491], [8.677, 10.238, 6.597], [8.334, 3.124, 3.218], [9.243, 7.104, 8.489], [2.298, 9.208, 8.385], [3.426, 7.602, 9.979], [4.936, 3.719, 3.459], [10.076, 5.774, 3.25], [3.785, 7.071, 7.596], [3.083, 9.053, 1.051], [2.721, 0.098, 9.951], [2.865, 9.699, 4.907], [9.479, 3.15, 0.254], [5.117, 11.118, 4.704]], "Si": [[4.36, 0.133, 10.099], [2.4, 7.548, 8.38], [6.046, 7.472, 2.051], [10.703, 3.634, 10.54], [6.46, 1.115, 8.411], [9.667, 5.922, 4.813], [1.263, 10.028, 4.865], [9.38, 2.024, 3.65], [5.137, 7.95, 7.266], [4.058, 10.485, 5.722], [8.308, 10.958, 2.193], [4.747, 3.574, 7.964], [1.248, 7.079, 5.337], [2.7, 1.945, 6.215], [8.643, 0.615, 6.448], [1.156, 1.678, 3.591], [4.934, 4.577, 2.087], [1.438, 8.816, 0.946], [4.112, 8.479, 11.097], [9.2, 6.062, 9.71], [1.617, 10.216, 9.403]], "Sr": [[6.355, 2.089, 4.407], [7.528, 6.013, 7.116], [9.825, 8.127, 2.381], [10.798, 3.873, 7.046], [7.436, 9.265, 10.107], [7.12, 2.07, 0.271], [4.427, 5.519, 5.132], [10.865, 0.536, 0.414], [5.307, 5.709, 10.044], [2.662, 2.878, 11.053], [8.371, 4.972, 1.566], [7.044, 9.148, 4.913], [4.595, 10.797, 2.325], [1.332, 4.993, 2.526], [10.318, 8.532, 6.933]]}}, "structure_relaxed_by_dft": {"cubic_cell_side_angstrom": 11.141, "positions_angstrom": {"Al": [[0.239, 0.68, 7.312], [0.608, 6.335, 10.732]], "O": [[8.635, 1.114, 4.874], [1.328, 2.048, 7.003], [1.257, 6.649, 9.146], [0.526, 9.614, 1.885], [4.657, 1.193, 0.046], [5.004, 0.358, 8.562], [7.444, 0.629, 9.438], [6.847, 0.511, 2.25], [10.879, 2.363, 4.06], [3.435, 4.618, 1.304], [1.531, 7.503, 6.824], [5.317, 7.543, 0.535], [2.27, 6.254, 4.401], [0.505, 10.507, 6.16], [1.145, 0.049, 3.79], [5.913, 2.714, 8.603], [2.309, 2.248, 4.579], [9.471, 0.91, 2.394], [5.541, 8.703, 2.904], [7.67, 5.625, 10.095], [0.597, 8.436, 4.598], [11.113, 6.021, 5.627], [5.488, 4.801, 7.234], [3.667, 3.945, 9.054], [4.783, 9.414, 6.74], [5.266, 6.048, 2.69], [8.548, 9.768, 3.261], [3.911, 2.92, 6.557], [1.416, 2.05, 2.011], [10.02, 4.756, 9.283], [1.242, 7.162, 1.017], [7.544, 7.186, 1.89], [1.023, 9.31, 10.59], [4.905, 9.797, 10.52], [9.003, 4.626, 5.696], [6.106, 7.817, 8.493], [10.007, 6.7, 11.016], [6.016, 4.152, 0.962], [8.836, 7.232, 5.192], [0.591, 4.628, 0.105], [0.321, 10.923, 8.8], [9.802, 1.428, 7.159], [0.328, 2.49, 9.775], [7.054, 1.205, 6.847], [8.642, 10.373, 0.633], [5.838, 7.232, 5.923], [3.207, 0.432, 6.448], [8.55, 10.197, 6.69], [8.272, 3.09, 3.23], [9.12, 7.262, 8.588], [2.341, 9.175, 8.34], [3.424, 7.542, 9.924], [4.853, 3.647, 3.413], [10.045, 5.702, 3.272], [3.769, 7.0, 7.536], [3.1, 9.036, 1.025], [2.699, 0.12, 9.902], [2.853, 9.592, 4.898], [9.432, 3.121, 0.244], [5.099, 11.05, 4.683]], "Si": [[4.348, 0.137, 10.033], [2.405, 7.507, 8.338], [5.981, 7.414, 2.085], [10.617, 3.659, 10.451], [6.415, 1.187, 8.367], [9.628, 5.85, 4.836], [1.256, 9.952, 4.834], [9.325, 1.976, 3.633], [5.126, 7.876, 7.226], [4.043, 10.4, 5.698], [8.276, 10.86, 2.145], [4.687, 3.592, 7.888], [1.244, 7.033, 5.318], [2.692, 1.922, 6.143], [8.573, 0.632, 6.444], [1.153, 1.651, 3.535], [4.869, 4.526, 2.052], [1.46, 8.776, 0.951], [4.136, 8.433, 11.023], [9.129, 6.144, 9.752], [1.616, 10.159, 9.349]], "Sr": [[6.301, 2.079, 4.412], [7.526, 5.978, 7.133], [9.8, 8.039, 2.332], [10.806, 3.864, 7.118], [7.566, 9.292, 9.794], [7.087, 2.048, 0.297], [4.425, 5.489, 5.082], [10.807, 0.549, 0.372], [5.27, 5.646, 10.024], [2.621, 2.862, 10.925], [8.322, 4.927, 1.603], [7.019, 9.09, 4.861], [4.566, 10.761, 2.312], [1.331, 4.921, 2.525], [10.244, 8.497, 6.893]]}}, "run_times": ["melt and quench on the learned potential PET-MAD-S 1.6 (with VASP's single points, to correct its pressure), 6 runs (98 to 100 atoms): 5,431 to 6,584 s each on 4 vCPUs (AMD EPYC).", "r²SCAN+rVV10 relaxation in VASP, 6 runs (98 to 100 atoms): 281 to 1,032 s each on 16 vCPUs (AMD EPYC, Intel Xeon).", "r²SCAN response to a field in VASP, 4 runs (98 to 100 atoms): 1,357 to 2,162 s each on 16 vCPUs (AMD EPYC).", "r²SCAN+rVV10 force constants in VASP, 4 runs (98 to 100 atoms): 523 to 1,021 s each on 16 vCPUs (AMD EPYC, Intel Xeon).", "r²SCAN+rVV10 elastic constants in VASP, 6 runs (98 to 100 atoms): 513 to 1,558 s each on 16 vCPUs (AMD EPYC).", "HSE06 levels in VASP, 4 runs (98 to 100 atoms): 141 to 300 s each on 16 vCPUs (AMD EPYC, Intel Xeon).", "r²SCAN optical spectrum in VASP, 4 runs (98 to 100 atoms): 739 to 950 s each on 16 vCPUs (AMD EPYC)."]}